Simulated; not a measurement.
{"formula": "CaIn2SnTe4", "space_group": "P2/m", "property": "Mössbauer parameters", "of": {"nucleus": "119Sn"}, "method": {"name": "r²SCAN+rVV10", "program": "dft", "known_error": "In our tests its isomer shifts missed 27 measured ones by 0.12 mm/s on average, and its splittings were typically a quarter off, and too large for tin(II)."}, "notes": ["The parameters are for atoms at rest. Velocities are for the γ ray of 23.87 keV. The splitting has the sign of eQVzz, for the excited level's tabulated quadrupole moment Q of −132 mb (Stone, IAEA, INDC(NDS)-0833, 2021).", "The isomer shift is against CaSnO₃ or SnO₂, from the density at the nucleus by a straight line that is fitted to the measured shifts of 27 sites. How well it ranks similar crystals hasn't been tested.", "Spin–orbit coupling is left out, which can move the gradients at and beside In, Sn and Te. In our tests it moved some heavy elements' by next to nothing, and Bi's in Bi₂Se₃ by over half.", "Where the asymmetry is near 1, the signs and Vzz's axis say little."], "values": {"sites": {"Sn": {"isomer_shift_mm_per_s": 3.37, "quadrupole_splitting_mm_per_s": 0.21, "Vzz_1e21_V_per_m2": -2.32, "asymmetry": 0.86, "Vzz_axis": "at 45° to its shortest bond (to Te)"}}}, "structure": {"cell": {"a": 7.673, "b": 4.404, "c": 7.761, "beta": 109}, "sites": [["Ca", "1a", 0, 0, 0], ["In", "1f", 0, 0.5, 0.5], ["In", "1g", 0.5, 0, 0.5], ["Sn", "1e", 0.5, 0.5, 0], ["Te", "2m", 0.2475, 0, 0.7469], ["Te", "2n", 0.2491, 0.5, 0.252]], "relaxed_in": "r²SCAN+rVV10", "starting_structure": "a calculated one from the Alexandria database"}, "ground_state": {"method": "r²SCAN+rVV10", "program": "dft", "energy_above_hull_meV_per_atom": 96, "magnetic_order": "none"}, "notes_on_the_results": {"notes": ["By Löwdin's projections, Sn's valence shell holds 1.84 s and 2.00 p electrons, of which the p orbital along the axis of Vzz holds 0.68 electrons, and the two across it 0.66 each on average. These counts move charge from anions to cations, so they compare only between sites with like neighbours, and to about 0.03 electron. In our tests an imbalance of under 0.2 electron followed the gradient poorly. In a few test crystals an s electron was worth about +3.6 mm/s of shift, and a p electron −0.4."]}, "run_times": {"this_property": ["r²SCAN+rVV10 single point with electric field gradients, 2 runs (8 atoms): 18 s (770 k-points) and 39 s (1,620 k-points) on 16 vCPUs (AMD EPYC).", "r²SCAN+rVV10 single point (8 atoms, 384 k-points): 20 s on 16 vCPUs (AMD EPYC).", "Together these used 21 vCPU-minutes."]}}